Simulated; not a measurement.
{"formula": "YAgSe2", "space_group": "P3m1", "property": "band gap", "method": {"name": "HSE06, without phonons or spin–orbit coupling, but for the values that name the coupling", "program": "dft", "known_error": "In our tests on 80 compounds of Cu or Ag, HSE06 missed the measured gap by 0.35 eV on average, and was usually too narrow."}, "notes": ["The change that spin–orbit coupling makes to the gap is from HSE06 made self-consistent with it."], "caution": "The crystal's structure or ground state is in some doubt; see the notes after the results.", "structure": {"cell": {"a": 4.176, "c": 6.877}, "sites": [["Ag", "1a", 0, 0, 0], ["Y", "1b", "1/3", "2/3", 0.4143], ["Se", "1a", 0, 0, 0.6263], ["Se", "1c", "2/3", "1/3", 0.1753]], "relaxed_in": "r²SCAN+rVV10", "starting_structure": "a calculated one from the Open Quantum Materials Database"}, "values": {"band_gap_eV": 2.6, "gap_type": "indirect", "valence_top_at": "Γ", "conduction_bottom_at": "L", "least_direct_gap_eV": 2.66, "least_direct_gap_at": "Γ", "band_gap_with_spin_orbit_eV": 2.47, "least_direct_gap_with_spin_orbit_eV": 2.54}, "ground_state": {"method": "r²SCAN+rVV10", "program": "dft", "energy_above_hull_meV_per_atom": 33, "band_gap_eV": 2.06, "magnetic_order": "none"}, "notes_on_the_results": {"notes": ["The remaining notes are on the crystal's structure and ground state.", "The crystal lies 33 meV per atom above another structure of this formula, one built by analogy with a form of YAgTe₂, in space group P-42_1m.", "Another structure of this formula, one from the Materials Project in space group P2_12_12_1, lies 21 meV per atom below the crystal."]}, "run_times": {"this_property": ["HSE06 single point (4 atoms, 144 k-points): 5 s on 16 vCPUs (AMD EPYC).", "r²SCAN+SOC single point with band energies (4 atoms, 75 k-points, with a search for the band edges over many further k-points): 3 s on 16 vCPUs (AMD EPYC).", "HSE06+SOC single point (4 atoms, 144 k-points): 78 s on 16 vCPUs (Intel Xeon).", "r²SCAN single point, 2 runs (4 atoms): 9 s (144 k-points) and 14 s (450 k-points) on 4 vCPUs (Intel Xeon).", "r²SCAN single point with band energies, 2 runs (4 atoms, 144 k-points): 5 s (bands at 11 k-points) and 19 s (bands at 82 k-points) on 4 vCPUs (Intel Xeon).", "Together these used 26 vCPU-minutes."]}}